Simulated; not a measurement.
{"formula": "TlH5P2O8", "space_group": "C2/c", "property": "refractive index and optical absorption", "method": {"name": "r²SCAN with spin–orbit coupling, by independent particles, with the shift that would give HSE06's gap without the coupling, and without excitons, local fields or phonons", "program": "dft", "known_error": "In our tests it missed 15 measured gaps of compounds of Tl, Pb or Bi by 0.4 eV on average, mostly too low, and eight refractive indices were 4% too high."}, "notes": ["Each transition is smeared by 0.1 eV, which limits how well an onset is placed.", "The remaining notes are on the crystal's structure and ground state.", "The gap in r²SCAN is typically 20 to 30% too narrow, by our tests.", "With spin–orbit coupling a gap in r²SCAN is usually too narrow, so it needn't be nearer the real one than the gap without."], "structure": {"cell": {"a": 10.198, "b": 7.78, "c": 9.594, "beta": 102.09}, "sites": [["Tl", "4a", 0, 0, 0], ["H", "4e", 0, 0.3015, 0.25], ["H", "8f", 0.1598, 0.4578, 0.4806], ["H", "8f", 0.1812, 0.268, 0.8228], ["P", "8f", 0.1831, 0.4434, 0.1965], ["O", "8f", 0.0801, 0.2979, 0.1752], ["O", "8f", 0.1516, 0.4164, 0.5773], ["O", "8f", 0.1787, 0.1371, 0.8173], ["O", "8f", 0.1922, 0.4631, 0.8364]], "relaxed_in": "r²SCAN", "starting_structure": "a measured one from the Crystallography Open Database"}, "values": {"refractive_index_at_long_wavelengths": 1.62, "electronic_permittivity": 2.62, "refractive_index_at_589_nm": 1.64, "refractive_index_at_589_nm_by_polarisation": {"at 40° from a": 1.61, "along b": 1.64, "at 28° from c": 1.65}, "birefringence_at_long_wavelengths": 0.046, "birefringence_at_589_nm": 0.047, "abbe_number": 51, "onset_of_direct_absorption_at_1_per_μm_eV": 6.19, "onset_above_band_gap_eV": 0.0, "onset_of_direct_absorption_at_10_per_μm_eV": 6.34, "direct_absorption_at_589_nm_per_μm": 0, "efficiency_of_an_ideal_solar_cell_0.5_μm_thick_by_direct_absorption_percent": 0.0}, "ground_state": {"method": "r²SCAN", "program": "dft", "energy_above_hull_meV_per_atom": 0, "magnetic_order": "none"}, "notes_on_the_results": {"notes": ["Every transition is moved up by 0.87 eV, which without the coupling would make the least direct gap 6.65 eV, as in HSE06. The coupling narrows r²SCAN's least direct gap by 0.46 eV, to 5.32 eV, which the shift makes 6.19 eV. It narrows r²SCAN's band gap by 0.46 eV, and the same change turns the 6.65 eV in HSE06 into 6.19 eV.", "The polarisations' onsets lie close together: their spread, from where one reaches 1 per μm to where all do, is 0.02 eV.", "Up to 13 eV, the mean ε₂, smoothed, has peaks of 1.6 at 6.5 eV, 1.7 at 7.4 eV, 2.3 at 8.7 eV and 2.6 at 12.1 eV.", "Without the coupling, by the same functional and shift, absorption would reach 1 per μm at 6.67 eV, which is 0.02 eV above its band gap of 6.65 eV; the spread between polarisations would be 0.15 eV; the index at 589 nm would be 1.63; the Abbe number would be 54.5; a film's efficiency would be 0.0%."]}, "run_times": {"this_property": ["r²SCAN single point (32 atoms, 30 k-points): 14 s on 4 vCPUs (AMD EPYC).", "r²SCAN single point (32 atoms, 108 k-points): 11 s on 16 vCPUs (AMD EPYC).", "HSE06 single point with band energies (32 atoms, 16 k-points, bands at 4 k-points): 25 s on 16 vCPUs (AMD EPYC).", "r²SCAN+SOC single point with band energies (32 atoms, 30 k-points, with a search for the band edges over many further k-points): 26 s on 16 vCPUs (AMD EPYC).", "r²SCAN+SOC single point with independent-particle optics (32 atoms, 108 k-points, 864-point k-mesh for the optics, 182 empty bands): 35 min on 32 vCPUs (AMD EPYC).", "r²SCAN single point with independent-particle optics, 2 runs (32 atoms, 91 empty bands): 2.0 min (48 k-points) and 2.6 min (108 k-points, 864-point k-mesh for the optics) on 16 vCPUs (AMD EPYC).", "Together these used 20 vCPU-hours."]}}